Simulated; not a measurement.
{"formula": "Na4TcO5", "space_group": "P-1", "property": "relaxed structure and formation energy", "method": {"name": "r²SCAN", "program": "our DFT code", "known_error": "On oxides and halides in our tests, it missed measured formation enthalpies by 0.07 eV per atom and volumes by 1% on average. Its competing phases and elements may have used any of our builds. Put on one zero, their energies agreed within 0.13 meV per atom in nine of ten, but about one magnetic run in fifty ended in another state."}, "notes": ["A learned potential took the relaxation's first steps, and DFT finished it. No distortion of lower symmetry was looked for, except any that an order of spins or orbitals brings, so the crystal may be unstable against one.", "The hull is built from a list of measured and predicted phases of these elements, in the same method. Most of those were relaxed by a learned potential and then loosely by DFT, which in a few left the potential's cell as it was.", "In our tests the cohesive energies of 22 transition metals missed by 0.4 eV per atom on average, and a compound carries its elements' errors in proportion.", "The density takes Tc's mass number as 98.", "A label such as Na1 counts that element's sites, in the structure's order.", "The formation energy is relative to bcc Na, hcp Tc and O₂ molecules.", "Technetium has no stable isotope, so this crystal is radioactive.", "Its gap is called direct or indirect in the zone of the magnetic cell, which is twice as large as the crystal's primitive cell and folds its bands.", "r²SCAN can choose the wrong magnetic order, or give one to a crystal that really has none."], "caution": "Some of these results are doubtful; see the notes after them.", "values": {"formation_energy_eV_per_atom": -1.772, "energy_above_hull_meV_per_atom": 0, "cohesive_energy_eV_per_atom": 4.25, "band_gap_eV": 0.5, "gap_is_direct": true, "least_direct_gap_eV": 0.5, "density_g_per_cm3": 3.83, "volume_Å3_per_atom": 11.71, "magnetic_order": "antiferromagnetic", "kind_of_order_is_decided_in_this_method": false, "net_moment_μB_per_formula_unit": 0.0, "dimensions_of_bonding": 3, "is_polar": false, "nearest_neighbours_Å": {"Tc–O": 1.86, "Na–O": 2.25}, "neighbours": {"Na1": "6 O (2 at 2.26, 2 at 2.30 and 2 at 2.31 Å) [NaO₆ octahedron, angles 74 to 106°]", "Na2": "6 O (2 at 2.25, 2 at 2.31 and 2 at 2.69 Å) [NaO₆ octahedron, uneven bonds, angles 72 to 108°]", "Na3": "6 O at 2.29 to 2.42 Å [NaO₆ octahedron, angles 70 to 100°]", "Na4": "6 O at 2.28 to 2.62 Å [NaO₆ octahedron, uneven bonds, angles 72 to 100°]", "Na5": "6 O at 2.29 to 2.63 Å [NaO₆ octahedron, uneven bonds, angles 70 to 99°]", "Tc": "6 O at 1.86 to 2.09 Å [TcO₆ octahedron, uneven bonds, angles 78 to 95°]", "O1, O3 and O4": "1 Tc at 1.86 to 1.90 Å and 5 Na at 2.25 to 2.63 Å", "O2": "1 Tc at 1.88 Å and 5 Na (4 at 2.28 to 2.31 and 1 at 2.69 Å)", "O5": "2 Tc at 2.09 Å and 4 Na at 2.26 to 2.53 Å"}, "shortest_distances_of_other_pairs_Å": {"Na–Na": 3.09, "Na–Tc": 3.15, "Tc–Tc": 3.26}, "lowest_mixture_of_other_formulas": [{"formula": "Na5TcO6", "space_group": "C2/m", "share_of_atoms": 0.6, "formation_energy_eV_per_atom": -1.744, "structure_is_by_analogy": true}, {"formula": "Na3TcO4", "space_group": "P2/c", "share_of_atoms": 0.4, "formation_energy_eV_per_atom": -1.788, "structure_is_by_analogy": true}], "energy_above_that_mixture_meV_per_atom": -11}, "structure": {"cell": {"a": 5.584, "b": 5.612, "c": 8.432, "alpha": 101.84, "beta": 109.07, "gamma": 101.41}, "sites": [["Na", "1a", 0, 0, 0], ["Na", "1g", 0, 0.5, 0.5], ["Na", "2i", 0.2008, 0.0012, 0.401], ["Na", "2i", 0.2065, 0.4843, 0.9052], ["Na", "2i", 0.3891, 0.4961, 0.2959], ["Tc", "2i", 0.3977, 0.9957, 0.7949], ["O", "2i", 0.0761, 0.7825, 0.7651], ["O", "2i", 0.2362, 0.2086, 0.678], ["O", "2i", 0.2677, 0.7923, 0.1528], ["O", "2i", 0.4019, 0.7783, 0.5914], ["O", "2i", 0.4164, 0.1977, 0.0377]], "relaxed_in": "r²SCAN", "before_relaxation": {"source": "a guess, made by putting other elements into another crystal's structure, and relaxing or resizing it with learned potentials", "space_group": "P-1", "cell": {"a": 5.591, "b": 5.626, "c": 8.404, "alpha": 101.56, "beta": 109.16, "gamma": 101.95}, "sites": [["Na", "1a", 0, 0, 0], ["Na", "1g", 0, 0.5, 0.5], ["Na", "2i", 0.2003, 0.0005, 0.4006], ["Na", "2i", 0.2007, 0.4877, 0.9054], ["Na", "2i", 0.3837, 0.4915, 0.2917], ["Tc", "2i", 0.3981, 0.9966, 0.7955], ["O", "2i", 0.0663, 0.7805, 0.7595], ["O", "2i", 0.239, 0.2106, 0.6842], ["O", "2i", 0.2629, 0.7867, 0.1558], ["O", "2i", 0.407, 0.779, 0.598], ["O", "2i", 0.4227, 0.1895, 0.0369]]}}, "notes_on_the_results": {"notes": ["The lowest orders lie so close that the rougher and the final runs rank them differently, so the kind of order isn't decided.", "Through its 6 O, each Na shares edges with 8 to 10 Na and 2 to 4 Tc, and corners with 3 to 6 Na (Na–O–Na 159 to 163°) and 0 to 3 Tc. Through its 6 O, Tc shares edges with 11 Na and 1 Tc, and corners with 6 Na.", "An estimate puts this formula's other structure higher. It rests on a stored DFT result in VASP's r²SCAN, shifted by a fit to the scale of our DFT code's r²SCAN. Only the shift depends on a structure that a learned potential relaxed. The nearest is in space group I4, and is estimated to lie about 5 meV per atom higher.", "The relaxed crystal is itself among the listed phases, one built by analogy with a form of K₄UO₅.", "Without a U, the gap in r²SCAN of a compound with moments on an open d shell can be several times too narrow."]}, "run_times": {"relaxation_and_ground_state": ["The learned potential PET-MAD, first guess at the structure, which DFT may not use (20 atoms): 10 s on 4 vCPUs (Intel Xeon).", "Our DFT code, r²SCAN single point, 31 runs (spin-polarised): from 5 s (20 atoms, 72 k-points, light settings) to 59 s (40 atoms, 96 k-points) on 16 vCPUs, summing to 9.3 min.", "Our DFT code, r²SCAN single point (20 atoms, 60 k-points, light settings): 18 s on 4 vCPUs (Intel Xeon).", "Our DFT code, r²SCAN relaxation, 5 runs: from 10 s (20 atoms, 84 k-points, 8 steps) to 2.2 min (80 atoms, 30 k-points, spin-polarised, 6 steps) on 16 vCPUs, summing to 5.8 min.", "Our DFT code, r²SCAN single point with band energies, 2 runs (40 atoms, 96 k-points, spin-polarised): 1.8 min (bands at 75 k-points) and 4.0 min (bands at 133 k-points) on 16 vCPUs (Intel Xeon).", "Together these used 5.6 vCPU-hours."]}}